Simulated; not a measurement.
{"formula": "C15H17IO3", "space_group": "P-1", "property": "relaxed structure and formation energy", "method": {"name": "r²SCAN+rVV10", "program": "dft", "known_error": "On molecular and organic crystals with hydrogen in our tests, none with a Hubbard U, it put 14 formation energies 0.1 eV per atom below their measured enthalpies, and made volumes 5% too small, on average. Its competing phases and elements may have used any of our builds. Put on one zero, their energies agreed within 0.13 meV per atom in nine of ten, but about one magnetic run in fifty ended in another state."}, "notes": ["The values with spin–orbit coupling rest on a further run, with no atom moved. All the others leave it out.", "The hull is built from a list of measured and predicted phases of these elements, in the same method. Most of those were relaxed by a learned potential and then loosely by DFT, which in a few left the potential's cell as it was.", "The formation energy leaves out zero-point energy, which matters with so much hydrogen.", "The cohesive energy is relative to free atoms, and not to free molecules.", "An organic compound can lie far above the hull and still keep, since its bonds change only over high barriers.", "The groups are judged by their atoms' distances, and leave out bonds to metals.", "A label such as C1 counts that element's sites, in the structure's order.", "The formation energy is relative to graphite, H₂ molecules, O₂ molecules and solid I₂.", "Our list of phases has no other structure of this formula, so none was compared.", "In a crystal of molecules, the gap in r²SCAN+rVV10 was typically 35 to 45% narrower than by G₀W₀ in our tests."], "values": {"formation_energy_eV_per_atom": -0.144, "energy_above_hull_meV_per_atom": 227, "cohesive_energy_eV_per_atom": 4.74, "band_gap_eV": 3.26, "gap_is_direct": false, "least_direct_gap_eV": 3.33, "density_g_per_cm3": 1.85, "volume_Å3_per_atom": 9.26, "magnetic_order": "none", "formation_energy_with_spin_orbit_eV_per_atom": -0.144, "band_gap_with_spin_orbit_eV": 3.26, "least_direct_gap_with_spin_orbit_eV": 3.32, "covalent_groups_of_non_metals_per_formula_unit": {"C15H17IO3": 1}, "dimensions_of_bonding": 0, "is_polar": false, "nearest_neighbours_Å": {"C–H": 1.08, "C–O": 1.24, "C–C": 1.38, "C–I": 2.08}, "neighbours": {"C1, C4, C8 and C9": "1 H at 1.08 to 1.09 Å and 2 C at 1.38 to 1.39 Å (C–C–C 119 to 122°)", "C2 and C13": "2 C at 1.38 to 1.43 Å (123 to 127° apart) and 1 I at 2.08 to 2.12 Å", "C3, C12 and C14": "1 O at 1.24 to 1.35 Å and 2 C at 1.39 to 1.52 Å", "C5 and C6": "3 H at 1.09 Å and 1 C at 1.53 Å", "C7": "3 H at 1.09 Å and 1 O at 1.43 Å", "C10": "4 C at 1.53 Å", "C11 and C15": "2 H at 1.09 to 1.10 Å (106° apart) and 2 C at 1.51 to 1.53 Å (C–C–C 115 to 117°)", "H1, H2, H3, H4, H5, H6, H7, H8, H9, H10, H11, H12, H13, H14, H15, H16 and H17": "1 C at 1.08 to 1.10 Å", "O1": "2 C at 1.35 and 1.43 Å (117° apart)", "O2 and O3": "1 C at 1.24 to 1.25 Å", "I": "2 C at 2.08 and 2.12 Å (96° apart)"}, "lowest_mixture_of_other_formulas": [{"formula": "CH4", "space_group": "I-43m", "share_of_atoms": 0.347, "formation_energy_eV_per_atom": -0.258, "structure_is_from": "the Materials Project"}, {"formula": "C", "share_of_atoms": 0.347}, {"formula": "(H3O)I·2H2O", "space_group": "Cc", "share_of_atoms": 0.306, "formation_energy_eV_per_atom": -0.923, "structure_is_by_analogy": true}], "energy_above_that_mixture_meV_per_atom": 227}, "structure": {"cell": {"a": 7.907, "b": 8.842, "c": 10.623, "alpha": 73.2, "beta": 86.65, "gamma": 69.78}, "sites": [["C", "2i", 0.0077, 0.453, 0.2308], ["C", "2i", 0.0161, 0.3457, 0.3559], ["C", "2i", 0.1141, 0.6167, 0.5527], ["C", "2i", 0.1353, 0.3945, 0.8052], ["C", "2i", 0.1728, 0.9716, 0.8279], ["C", "2i", 0.2189, 0.7009, 0.998], ["C", "2i", 0.234, 0.7033, 0.3453], ["C", "2i", 0.2542, 0.462, 0.5884], ["C", "2i", 0.2641, 0.3536, 0.7142], ["C", "2i", 0.3095, 0.7957, 0.8882], ["C", "2i", 0.3623, 0.7031, 0.7828], ["C", "2i", 0.3904, 0.1427, 0.1554], ["C", "2i", 0.405, 0.1638, 0.2819], ["C", "2i", 0.4738, 0.7722, 0.6762], ["C", "2i", 0.4782, 0.8061, 0.9441], ["H", "2i", 0.0501, 0.9612, 0.7946], ["H", "2i", 0.1103, 0.4182, 0.162], ["H", "2i", 0.0997, 0.6914, 0.9582], ["H", "2i", 0.1456, 0.3085, 0.903], ["H", "2i", 0.137, 0.0407, 0.9014], ["H", "2i", 0.1749, 0.7674, 0.0726], ["H", "2i", 0.2029, 0.8185, 0.2644], ["H", "2i", 0.234, 0.5989, 0.3098], ["H", "2i", 0.2248, 0.045, 0.744], ["H", "2i", 0.2429, 0.7053, 0.735], ["H", "2i", 0.3105, 0.5737, 0.0458], ["H", "2i", 0.3545, 0.4253, 0.519], ["H", "2i", 0.3643, 0.6755, 0.3925], ["H", "2i", 0.3755, 0.2348, 0.7411], ["H", "2i", 0.4419, 0.57, 0.8275], ["H", "2i", 0.4405, 0.8929, 1.0047], ["H", "2i", 0.4421, 0.3175, -0.0093], ["O", "2i", 0.0945, 0.7356, 0.4362], ["O", "2i", 0.2769, 0.0923, 0.1221], ["O", "2i", 0.4573, 0.7668, 0.5619], ["I", "2i", 0.2212, 0.1065, 0.4187]], "relaxed_in": "r²SCAN+rVV10", "before_relaxation": {"source": "a measured one from the Crystallography Open Database", "space_group": "P-1", "cell": {"a": 8, "b": 9.094, "c": 10.697, "alpha": 73.49, "beta": 86.48, "gamma": 69.56}, "sites": [["C", "2i", 0.0109, 0.4481, 0.2352], ["C", "2i", 0.0166, 0.3412, 0.3577], ["C", "2i", 0.1136, 0.6233, 0.5516], ["C", "2i", 0.1287, 0.4025, 0.7983], ["C", "2i", 0.1832, 0.9742, 0.8269], ["C", "2i", 0.2203, 0.7109, 0.9933], ["C", "2i", 0.2313, 0.7131, 0.3452], ["C", "2i", 0.25, 0.4718, 0.5846], ["C", "2i", 0.2567, 0.3638, 0.7077], ["C", "2i", 0.3136, 0.8009, 0.8854], ["C", "2i", 0.3643, 0.7109, 0.7798], ["C", "2i", 0.3874, 0.144, 0.156], ["C", "2i", 0.4017, 0.1633, 0.2828], ["C", "2i", 0.4779, 0.7761, 0.6744], ["C", "2i", 0.4827, 0.805, 0.9425], ["H", "2i", 0.074, 0.9715, 0.7964], ["H", "2i", 0.0966, 0.4191, 0.1772], ["H", "2i", 0.1139, 0.7107, 0.9567], ["H", "2i", 0.1344, 0.3301, 0.8807], ["H", "2i", 0.1531, 0.0352, 0.889], ["H", "2i", 0.1817, 0.7671, 0.0615], ["H", "2i", 0.2045, 0.8101, 0.2772], ["H", "2i", 0.2289, 0.622, 0.3181], ["H", "2i", 0.2311, 0.0311, 0.757], ["H", "2i", 0.2557, 0.7151, 0.7409], ["H", "2i", 0.2947, 0.597, 0.0307], ["H", "2i", 0.3337, 0.4478, 0.523], ["H", "2i", 0.3442, 0.6879, 0.3885], ["H", "2i", 0.3519, 0.263, 0.732], ["H", "2i", 0.4338, 0.5971, 0.8206], ["H", "2i", 0.4461, 0.8771, 0.9972], ["H", "2i", 0.4534, 0.3036, 0.0079], ["O", "2i", 0.0943, 0.7435, 0.4377], ["O", "2i", 0.2758, 0.0952, 0.1229], ["O", "2i", 0.4634, 0.7707, 0.5608], ["I", "2i", 0.2198, 0.109, 0.4168]]}}, "measured": ["Measured at 123 K: a = 8.000 Å, b = 9.094 Å, c = 10.697 Å, α = 73.49°, β = 86.48° and γ = 69.56° (Chem.Commun., 2012; COD 7108430). The relaxed volume is 4.6% smaller. In the measured cell, the relaxed fractional coordinates put every atom but H within 0.10 Å of its measured place, and every H within 0.26 Å. A measured place of H is often rough, above all where it was found with X-rays, which hardly see H and put it too near the atom that it is bonded to."], "notes_on_the_results": {"notes": ["DFT reaches this structure both by itself and after a learned potential has taken the relaxation's first steps. No distortion of lower symmetry was looked for, except any that an order of spins or orbitals brings, so the crystal may be unstable against one.", "The strongest bonds, judged by their lengths, form separate C₁₅H₁₇O₃I groups, and the shortest contact between those is H–O at 2.19 Å. Between atoms other than H it is O–I at 2.94 Å.", "No moments survive from a start with parallel spins.", "The band gap is indirect, from the zone-boundary point k = (0.5, 0, 0) to the zone-boundary point k = (0, 0, 0.5). The least direct gap lies at a point near k = (0.18, 0.04, 0.32). Here k is in the reciprocal axes of the conventional cell."]}, "run_times": {"relaxation_and_ground_state": ["The learned potential PET-MAD, first guess at the structure, which DFT may not use (72 atoms): 44 s on 4 vCPUs (AMD EPYC).", "r²SCAN+rVV10 single point, 3 runs (72 atoms): from 12 s (12 k-points) to 31 s (18 k-points, spin-polarised) on 16 vCPUs (Intel Xeon), summing to 68 s.", "r²SCAN+rVV10 relaxation, 3 runs (72 atoms): from 19 s (12 k-points, 13 steps) to 60 s (75 k-points, 2 steps) on 16 vCPUs, summing to 1.8 min.", "r²SCAN+rVV10 single point with band energies, 3 runs (72 atoms, 18 k-points): from 25 s (bands at 15 k-points) to 69 s (bands at 95 k-points) on 16 vCPUs (Intel Xeon), summing to 2.5 min.", "r²SCAN+rVV10+SOC single point with band energies (72 atoms, 12 k-points, bands at 14 k-points): 65 s on 16 vCPUs (Intel Xeon).", "Together these used 1.8 vCPU-hours."]}}